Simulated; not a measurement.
{"formula": "BaSrAuN", "space_group": "Cmcm", "property": "Seebeck coefficient against doping and temperature", "of": {"carriers": "holes"}, "method": {"name": "Boltzmann equation at a constant relaxation time, on HSE06's bands with spin–orbit coupling, as our own script fitted them to its levels and r²SCAN's", "program": "The DFT code and BoltzTraP2 26.3.1", "known_error": "In our tests on 16 doped crystals with gaps under 1 eV in r²SCAN, it missed 66 measured coefficients by 20 μV/K in the median, and nine in ten by under 70."}, "notes": ["BoltzTraP2 interpolated the bands from 313 k-points that symmetry leaves distinct, and misses further points near the edges by about 4 meV.", "The undoped values hang on the gap, and the coefficient above all on the assumption that electrons and holes have the same relaxation time.", "Each mass is that of one parabolic band with as many holes and the same conductivity or Seebeck coefficient. Those are of the holes alone, and count the undoped crystal's own among them. The Seebeck mass is null where no such band was found.", "The values without an axis are for grains of all orientations side by side.", "While one sign of carrier conducts, the coefficient depends on how the relaxation time changes with energy, and not on its length. The second set of values has scattering in proportion to the density of states, which in doped crystals missed measurements by more, nearly always falling short, and sometimes had the wrong sign.", "The highest power factor is sought among the dopings of 10¹⁷ to 10²¹ per cm³ that give the coefficient the carriers' own sign, and leave the Fermi level within 0.5 eV of the gap.", "Doping only moves the Fermi level in the static crystal's bands, which is crude at 10²¹ per cm³. Phonon drag and polarons are left out, and whether the crystal can be so doped or so heated isn't calculated.", "The remaining notes are on the crystal's structure and ground state.", "The ground state's two gaps alone don't show whether spin–orbit coupling has inverted the bands."], "caution": "Some of these results are doubtful; see the notes after them.", "values": {"net_doping_per_cm3": [1e+18, 1e+19, 1e+20, 1e+21], "seebeck_coefficient_microvolt_per_K": {"300 K": [221, 239, 98, 3], "600 K": [73, 143, 148, 17], "900 K": [37, 60, 146, 43]}, "seebeck_coefficient_with_scattering_by_density_of_states_microvolt_per_K": {"300 K": [195, 168, 60, -36], "600 K": [69, 114, 104, -43], "900 K": [22, 39, 99, -25]}, "seebeck_coefficient_by_axis_microvolt_per_K": {"a": {"300 K": [252, 238, 93, -16], "600 K": [72, 141, 140, -11], "900 K": [19, 43, 131, 12]}, "b": {"300 K": [155, 209, 55, 24], "600 K": [66, 115, 106, 36], "900 K": [75, 87, 121, 52]}, "c": {"300 K": [191, 302, 144, 17], "600 K": [82, 171, 191, 42], "900 K": [62, 90, 188, 77]}}, "conductivity_over_relaxation_time_1e18_per_ohm_m_s": {"300 K": [0.2, 0.99, 8.3, 34], "600 K": [1.6, 1.9, 7.6, 32], "900 K": [4.1, 4.2, 7.3, 29]}, "conductivity_over_relaxation_time_by_axis_1e18_per_ohm_m_s": {"a": {"300 K": [0.38, 2.0, 16, 46], "600 K": [3.0, 3.5, 14, 46], "900 K": [7.6, 7.8, 13, 42]}, "b": {"300 K": [0.15, 0.64, 3.8, 8.7], "600 K": [0.81, 0.92, 3.0, 8.6], "900 K": [1.5, 1.5, 2.6, 7.9]}, "c": {"300 K": [0.075, 0.36, 5.1, 46], "600 K": [1.0, 1.1, 5.7, 42], "900 K": [3.1, 3.2, 6.1, 37]}}, "undoped_seebeck_coefficient_microvolt_per_K": {"300 K": 89, "600 K": 64, "900 K": 34}, "undoped_seebeck_coefficient_with_scattering_by_density_of_states_microvolt_per_K": {"300 K": 108, "600 K": 62, "900 K": 20}, "undoped_seebeck_coefficient_by_axis_microvolt_per_K": {"a": {"300 K": 138, "600 K": 63, "900 K": 16}, "b": {"300 K": 17, "600 K": 60, "900 K": 74}, "c": {"300 K": 12, "600 K": 71, "900 K": 59}}, "undoped_conductivity_over_relaxation_time_1e18_per_ohm_m_s": {"300 K": 0.16, "600 K": 1.6, "900 K": 4.1}, "undoped_conductivity_over_relaxation_time_by_axis_1e18_per_ohm_m_s": {"a": {"300 K": 0.3, "600 K": 3.0, "900 K": 7.6}, "b": {"300 K": 0.13, "600 K": 0.8, "900 K": 1.5}, "c": {"300 K": 0.068, "600 K": 0.99, "900 K": 3.1}}, "undoped_carriers_of_each_sign_per_cm3": {"300 K": 9.9e+17, "600 K": 1.2e+19, "900 K": 3.5e+19}, "fermi_level_below_the_valence_band_top_eV": {"300 K": [-0.05, 0.0, 0.1, 0.41], "600 K": [-0.06, -0.04, 0.08, 0.38], "900 K": [-0.06, -0.05, 0.04, 0.34]}, "conductivity_mass_in_electron_masses": {"300 K": [0.28, 0.29, 0.34, 0.84], "600 K": [0.34, 0.34, 0.37, 0.88], "900 K": [0.42, 0.42, 0.45, 0.98]}, "seebeck_mass_in_electron_masses": {"300 K": [0.63, 0.65, 0.76, null], "600 K": [0.68, 0.68, 0.68, 0.28], "900 K": [0.66, 0.66, 0.64, 0.49]}, "highest_power_factor_over_relaxation_time_1e10_W_per_m_K2_s": {"300 K": 8.3, "600 K": 17, "900 K": 19}, "doping_at_that_power_factor_per_cm3": {"300 K": 6e+19, "600 K": 1e+20, "900 K": 2e+20}, "seebeck_coefficient_at_that_power_factor_microvolt_per_K": {"300 K": 123, "600 K": 146, "900 K": 128}, "gap_of_these_bands_eV": 0.13}, "structure": {"cell": {"a": 3.85, "b": 19.541, "c": 5.303}, "sites": [["Ba", "4c", 0, 0.1005, 0.25], ["Sr", "4c", 0, 0.2846, 0.25], ["Au", "4c", 0, 0.457, 0.25], ["N", "4c", 0, 0.6966, 0.25]], "relaxed_in": "r²SCAN+rVV10", "starting_structure": "a calculated one, made by putting other elements into a structure from the Materials Project or the Crystallography Open Database and relaxing it with the learned potential PET-OMat"}, "ground_state": {"method": "r²SCAN+rVV10", "program": "dft", "energy_above_hull_meV_per_atom": 0, "magnetic_order": "none"}, "notes_on_the_results": {"notes": ["The bands are r²SCAN's, corrected by a fit to HSE06's own levels at 66 k-points. Near the edges the fit misses a point that is left out of it by about 25 meV, on average.", "The bands have a gap of 0.13 eV, against a gap of 0.18 eV in r²SCAN with spin–orbit coupling. A narrow gap or an overlap can change much with the method, and these results with it.", "Within 0.3 eV of their top, the valence bands have maxima at a point near k = (0.49, 0.01, 0) (2 valleys). Here k is in the reciprocal axes of the conventional cell. Near the valence band's top the fit misses one of HSE06's own levels by 182 meV, so a valley there may be only the fit's, and the holes' masses and coefficients may be well off. Valleys with a barrier of under 15 meV between them count as one.", "The undoped crystal's own electrons and holes change the coefficient by 10 μV/K or more up to 10¹⁸ per cm³ at 300 K, up to 10¹⁹ at 600 K and up to 10²⁰ at 900 K, and the second set's often at heavier doping and lower temperature too. Those values hang on the gap, and on giving electrons and holes the same relaxation time.", "The remaining notes are on the crystal's structure and ground state.", "In r²SCAN+rVV10, a gap as narrow as this crystal's is often half the real one, or less."]}, "run_times": {"this_property": ["r²SCAN single point, 2 runs (8 atoms): 8 s (48 k-points) and 15 s (200 k-points) on 4 vCPUs (AMD EPYC).", "r²SCAN single point with band energies, 4 runs (8 atoms, 120 k-points): from 12 s (bands at 27 k-points) to 23 s (bands at 124 k-points) on 4 vCPUs (AMD EPYC), summing to 63 s.", "r²SCAN+SOC single point with band energies, 6 runs (8 atoms, 144 k-points): from 12 s (bands at 12 k-points) to 31 s (bands at 91 k-points) on 16 vCPUs, summing to 2.2 min.", "Gaussian-process model of a hybrid's correction to the bands, 5 runs: 2 s each on 4 vCPUs (AMD EPYC), summing to 10 s.", "HSE06+SOC single point with band energies, 4 runs (8 atoms, 36 k-points, light settings): from 63 s to 78 s (both of those: bands at 12 k-points) on 16 vCPUs (AMD EPYC), summing to 4.8 min.", "BoltzTraP2, band interpolation and Boltzmann transport (8 atoms, 8 bands, 313 irreducible k-points): 15 s on 4 vCPUs (AMD EPYC).", "BoltzTraP2, band interpolation and search for valleys (8 atoms, 8 bands, 313 irreducible k-points): 10 s on 4 vCPUs (AMD EPYC).", "Together these used 2.0 vCPU-hours."]}}